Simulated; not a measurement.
{"formula": "MgZnO2", "space_group": "P3m1", "property": "shifts of the vibrations at Γ with pressure", "method": {"name": "harmonic modes at Γ, from force constants by perturbation theory in r²SCAN, in cells with 2% less and more volume, with the shape and atoms relaxed", "program": "The DFT code, with our own scripts for the modes and their slopes", "known_error": "In our tests on 14 insulators without moments, half of 62 measured slopes, all under 10 cm⁻¹ per GPa, were met within 0.4, and nine in ten within 1.1."}, "notes": ["A Grüneisen parameter is −d ln ν/d ln V, and a slope is that times the frequency over the bulk modulus, both at zero pressure and 0 K.", "In our tests, two codes' Grüneisen parameters differed by up to 0.15 for lines above 170 cm⁻¹, and mostly by up to 0.4 for those from 90 to 150, and none under 90 was compared. For a line near 90 cm⁻¹ that pressure softens fast, they were −5.9 and −4.4.", "Polar modes are taken at their transverse frequencies.", "The remaining notes are on the crystal's structure and ground state.", "The gap of an oxide of Zn, Cd, In or tetravalent Sn in r²SCAN is often half the real one."], "structure": {"cell": {"a": 3.261, "c": 5.128}, "sites": [["Mg", "1a", 0, 0, 0], ["Zn", "1b", "1/3", "2/3", 0.4939], ["O", "1a", 0, 0, 0.6131], ["O", "1b", "1/3", "2/3", 0.1078]], "relaxed_in": "r²SCAN", "starting_structure": "a calculated one from the Materials Project"}, "values": {"highest_mode_slope_cm-1_per_GPa": 7.0, "highest_mode_gruneisen_parameter": 1.76, "least_gruneisen_parameter_of_modes_from_50_cm-1": -0.5, "modes": [{"frequency_cm-1": 135, "symmetry": "E", "allowed_in": "Raman and infrared", "gruneisen_parameter": -0.5, "slope_cm-1_per_GPa": -0.5, "kinetic_energy_and_motion": "Mg 41%, Zn 31%, O 28%"}, {"frequency_cm-1": 323, "symmetry": "A1", "allowed_in": "Raman and infrared", "gruneisen_parameter": 0.88, "slope_cm-1_per_GPa": 2.1, "kinetic_energy_and_motion": "Zn 46%, O 29%, Mg 26%"}, {"frequency_cm-1": 405, "symmetry": "E", "allowed_in": "Raman and infrared", "gruneisen_parameter": 2.11, "slope_cm-1_per_GPa": 6.3, "kinetic_energy_and_motion": "O 84%, Zn 15%; stretches Zn–O"}, {"frequency_cm-1": 451, "symmetry": "A1", "allowed_in": "Raman and infrared", "gruneisen_parameter": 1.37, "slope_cm-1_per_GPa": 4.5, "kinetic_energy_and_motion": "Mg 53%, O 47%; stretches Mg–O"}, {"frequency_cm-1": 541, "symmetry": "A1", "allowed_in": "Raman and infrared", "gruneisen_parameter": 1.12, "slope_cm-1_per_GPa": 4.5, "kinetic_energy_and_motion": "O 99%; stretches Zn–O and Mg–O"}, {"frequency_cm-1": 541, "symmetry": "E", "allowed_in": "Raman and infrared", "gruneisen_parameter": 1.76, "slope_cm-1_per_GPa": 7.0, "kinetic_energy_and_motion": "O 62%, Mg 38%; stretches Mg–O"}], "bulk_modulus_GPa": 136, "percent_change_of_axes_for_1_percent_of_volume": {"a": 0.28, "c": 0.43}}, "ground_state": {"method": "r²SCAN", "program": "dft", "energy_above_hull_meV_per_atom": 53, "magnetic_order": "none"}, "notes_on_the_results": {"notes": ["A separate calculation of its harmonic spectrum, by frozen waves, found no imaginary mode at its own wavevectors."]}, "run_times": {"this_property": ["r²SCAN relaxation in a fixed cell, 7 runs (4 atoms, 972 k-points): from 7 s (2 steps) to 16 s (4 steps) on 4 vCPUs, summing to 72 s.", "r²SCAN DFPT Γ-point phonons with their ground state, 3 runs (4 atoms, 384 k-points): 19 to 20 s each on 4 vCPUs (AMD EPYC), summing to 58 s.", "Together these used 8.7 vCPU-minutes."]}}